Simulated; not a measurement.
{"formula": "ErRh3Si2", "space_group": "Imma", "property": "surface energy and work function", "of": {"face": "(1 1 0)", "terminations": ["Si, with Rh at 0.45 Å beneath it as cut", "Rh, with Er at 0.21 Å beneath it as cut"]}, "method": {"name": "r²SCAN on a slab", "program": "our DFT code", "known_error": "In our r²SCAN tests, work functions were 0.2 eV too low on average and up to 0.7 (37 faces of 16 crystals), and five elements' mean surface energies within 21% of measurement; compounds' are untested."}, "notes": ["The surface stress is rough: in our test on one face of a metal, it went from 0.8 to 1.9 N/m with the mesh and the thickness.", "The slab's two sides differ, so its energy and stress are their means, and any pair of numbers is in the order of the terminations.", "The slab is bare and stoichiometric. A learned potential (PET-OMat) chose its cut and starting positions, from which r²SCAN relaxed it, with its middle held. A reconstruction may have been missed, and no other thickness was tried.", "The remaining notes are on the crystal's structure and ground state.", "Er is calculated as trivalent, with its 4f electrons held in the core, so their moment and levels are left out. Its PAW file is pslibrary's, regenerated with an added f projector that was set by agreement with VASP."], "caution": "The crystal's structure or ground state is in some doubt; see the notes after the results.", "structure": {"cell": {"a": 7.124, "b": 9.522, "c": 5.503}, "sites": [["Er", "4e", 0, 0.25, 0.7006], ["Rh", "4c", 0.25, 0.25, 0.25], ["Rh", "8f", 0.2861, 0, 0], ["Si", "8h", 0, 0.078, 0.193]], "relaxed_in": "r²SCAN", "starting_structure": "a calculated one from the Materials Project", "slab": {"atoms": 24, "thickness_A": 11.4, "surface_cell": {"a": 5.5, "b": 6.55, "gamma": 65.2}}}, "values": {"mean_surface_energy_J_per_m2": 2.22, "work_function_eV": [4.84, 3.77], "mean_tensile_surface_stress_averaged_over_directions_N_per_m": 1.2, "outer_atoms_move_out_from_slab_middle_A": [{"Si": -0.06}, {"Rh": -0.32}]}, "ground_state": {"method": "r²SCAN", "program": "our DFT code", "energy_above_hull_meV_per_atom": 0, "magnetic_order_without_4f_moments": "none"}, "notes_on_the_results": {"notes": ["The cut breaks 18.3 Er–Rh (3.03 to 3.54 Å), 18.3 Rh–Si (2.39 to 2.44 Å), 9.2 Er–Si (3.17 to 3.24 Å), 9.2 Rh–Rh (2.76 to 3.05 Å) and 3.1 Er–Er (3.60 Å) bonds per nm², for the two new faces together.", "Another cut of this face gives 2.21 J/m², as the mean of its two sides.", "Another cut of this face gives 2.19 J/m².", "The remaining notes are on the crystal's structure and ground state.", "Learned potentials relaxed some other structures of this formula and put them higher, and DFT didn't calculate them, so one may still be lower."]}, "run_times": {"this_property": ["The learned potential PET-OMat, first guess at the structure, which DFT may not use (12 atoms): 11 s on 4 vCPUs (Intel Xeon).", "The learned potential PET-OMat, screening and relaxations of candidate slabs, 3 runs (at most 112 atoms): from 54 s (1 face) to 4.2 min (12 faces) on 16 vCPUs (Intel Xeon), summing to 6.1 min.", "Our DFT code, r²SCAN relaxation in a fixed cell, 7 runs (cell with vacuum): from 61 s (36 atoms, 36 k-points, 6 steps) to 3.5 min (48 atoms, 28 k-points, 8 steps) on 16 vCPUs (AMD EPYC), summing to 13 min.", "Our DFT code, r²SCAN single point, 14 runs: from 21 s (12 atoms, 1,215 k-points) to 3.1 min (72 atoms, 45 k-points, cell with vacuum) on 16 vCPUs, summing to 19 min.", "Together these used 10 vCPU-hours.", "These runs were for 7 cuts of its faces together."]}}